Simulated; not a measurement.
{"formula": "Ba2In2O5", "space_group": "C2/c", "property": "large polarons", "method": {"name": "r²SCAN, by Fröhlich's model and Feynman's solution of it, from the band masses, the Born charges and the vibrations at Γ", "program": "dft", "known_error": "In our tests on six simple semiconductors and halides, the electrons' coupling lay within 20% of the value that follows from measurements in five (listed by Devreese, arXiv:cond-mat/0004497) and was half of it in CuCl (whose measured phonon we took from memory), and holes, edges of d or f bands and compounds of Pb, Bi or Po weren't tested."}, "notes": ["The remaining notes are on the crystal's structure and ground state.", "The gap of an oxide of Zn, Cd, In or tetravalent Sn in r²SCAN is often half the real one."], "caution": "Some of these results are doubtful; see the notes after them.", "values": {"electron_frohlich_coupling": null, "electron_polaron_binding_meV": null, "electron_polaron_mass_m_e": null, "hole_frohlich_coupling": null, "hole_polaron_binding_meV": null, "hole_polaron_mass_m_e": null, "mean_longitudinal_polar_phonon_meV": null}, "structure": {"cell": {"a": 10.415, "b": 5.986, "c": 10.404, "beta": 113.13}, "sites": [["Ba", "4c", 0.25, 0.25, 0], ["Ba", "4e", 0, 0.2306, 0.25], ["In", "8f", 0.1385, 0.2297, 0.6383], ["O", "4a", 0, 0, 0], ["O", "4d", 0.25, 0.25, 0.5], ["O", "4e", 0, 0.7479, 0.25], ["O", "8f", 0.2011, 0.445, 0.2052]], "relaxed_in": "r²SCAN", "starting_structure": "a calculated one from the Materials Project"}, "ground_state": {"method": "r²SCAN", "program": "dft", "energy_above_hull_meV_per_atom": 34, "magnetic_order": "none"}, "notes_on_the_results": {"notes": ["A vibration at Γ is too near zero to tell whether the crystal would distort. It lies at 11i cm⁻¹, and its kinetic energy is 58% O and 36% Ba. The model can't be solved with that vibration. ε∞, which doesn't depend on the vibrations, is 4.34.", "The remaining notes are on the crystal's structure and ground state.", "Another structure of this formula, one from the Materials Project in space group Ima2, lies 33 meV per atom below the crystal."]}, "run_times": {"this_property": ["r²SCAN DFPT Γ-point phonons, permittivity and Born charges with their ground state (18 atoms, 81 k-points, further k-points of its own for the field's response): 2.2 min on 16 vCPUs (AMD EPYC).", "r²SCAN single point with band energies (18 atoms, 32 k-points, bands at 105 k-points): 17 s on 16 vCPUs (AMD EPYC).", "Together these used 39 vCPU-minutes."]}}